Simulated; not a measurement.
{"formula": "K2Cu2ThS4", "space_group": "C2/m", "property": "large polarons", "method": {"name": "r²SCAN, by Fröhlich's model and Feynman's solution of it, from the band masses, the Born charges and the vibrations at Γ", "program": "dft", "known_error": "In our tests on six simple semiconductors and halides, the electrons' coupling lay within 20% of the value that follows from measurements in five (listed by Devreese, arXiv:cond-mat/0004497) and was half of it in CuCl (whose measured phonon we took from memory), and holes, edges of d or f bands and compounds of Pb, Bi or Po weren't tested."}, "notes": ["Spin–orbit coupling is left out. Where an edge is made of the levels of Th, other than s levels, it can change that carrier's mass severalfold, and the other values change with the mass.", "Masses are in electron masses, at the polar phonons' energy from each band edge, and α is the Fröhlich coupling. The model leaves out short-range forces, which can trap a carrier whatever its α.", "The remaining notes are on the crystal's structure and ground state.", "r²SCAN puts Cu's and Ag's filled d levels too high, so such a compound's gap is typically 0.6 to 1.1 eV too narrow, and can close."], "caution": "Some of these results are doubtful; see the notes after them.", "values": {"electron_frohlich_coupling": 2.16, "electron_polaron_binding_meV": 69, "electron_polaron_mass_m_e": 1.7, "hole_frohlich_coupling": 2.99, "hole_polaron_binding_meV": 94, "hole_polaron_mass_m_e": null, "mean_longitudinal_polar_phonon_meV": 31}, "structure": {"cell": {"a": 14.533, "b": 4.013, "c": 7.617, "beta": 110.18}, "sites": [["K", "4i", 0.1378, 0, 0.566], ["Cu", "4i", 0.3185, 0, 0.012], ["Th", "2a", 0, 0, 0], ["S", "4i", 0.2028, 0, 0.1728], ["S", "4i", 0.4767, 0, 0.2376]], "relaxed_in": "r²SCAN", "starting_structure": "a measured one from the Crystallography Open Database"}, "ground_state": {"method": "r²SCAN", "program": "dft", "energy_above_hull_meV_per_atom": 1, "magnetic_order": "none"}, "notes_on_the_results": {"notes": ["ε∞ is 5.33 and ε₀ is 10.9, and 1/ε∞ − 1/ε₀, as a mean over directions, is 0.0968. The longitudinal polar modes that screen most lie between 21 and 38 meV.", "Electrons, at Γ: the conductivity mass is 0.96, and α uses ⟨√m⟩² = 1.2. Summed over the polar modes, α is 2.16, and with a mean phonon of 31 meV the length √(ħ/2mω) is 10.2 Å. The polaron is bound by 69.4 meV, and its mass is 1.7. With the band's anisotropy, the coupling adds to the polaron's mass, to first order, as α = 2.81 would in a round band. By direction and band, the masses run from about 0.60 to 9.2 or more, so one mass stands for them only roughly.", "Holes, at Γ: the conductivity mass is 1.2, and α uses ⟨√m⟩² = 2.0. Summed over the polar modes, α is 2.99, and with a mean phonon of 30 meV the length √(ħ/2mω) is 8.1 Å. The polaron is bound by 93.7 meV, and its mass is 3.5. With the band's anisotropy, the coupling adds to the polaron's mass, to first order, as α = 4.93 would in a round band. By direction and band, the masses run from about 0.38 to 36 or more, so one mass stands for them only roughly. The band is no ellipsoid, and by a rough estimate its warping could change the polaron's mass by over a fifth. So the polaron's mass counts as no value.", "Each band within 0.12 eV of an edge is calculated out to 0.4 Å⁻¹ from it, and interpolated smoothly between the calculated directions. The conductivity mass is from the carriers' mean squared speed in those bands, by Boltzmann's weights. Their kT is set to two fifths of the phonons' energy, so that a parabolic band's current would be carried at that energy.", "For the coupling and the range of masses, a band is taken as a parabola in each direction, which understates α and the polaron's mass where it flattens further out. Where it doesn't reach the phonons' energy, the parabola is fitted where it comes nearest to that, and is rough. In the coupling, a split-off band counts by its Boltzmann factor at 300 K, or is left out if it's over 0.04 eV away and flat in some direction. A polaron's mass is the conductivity mass times the factor that Feynman's whole solution gives for the ellipsoid that best fits its band.", "With so narrow a calculated gap, ε∞ and a light band's mass can be far off, and the polarons' values with them."]}, "run_times": {"this_property": ["r²SCAN DFPT Γ-point phonons, permittivity and Born charges with their ground state (9 atoms, 108 k-points, further k-points of its own for the field's response): 35 s on 16 vCPUs (AMD EPYC).", "r²SCAN single point with band energies (9 atoms, 48 k-points, bands at 105 k-points): 14 s on 4 vCPUs (AMD EPYC).", "r²SCAN single point with band energies (9 atoms, 48 k-points, bands at 169 k-points): 28 s on 4 vCPUs (Intel Xeon).", "Together these used 12 vCPU-minutes."]}}